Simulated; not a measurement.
{"formula": "LiTlPaCl6", "space_group": "P-31c", "property": "refractive index and optical absorption", "method": {"name": "r²SCAN+rVV10 by independent particles, moved to HSE06's gap, without excitons, local fields, phonons or spin–orbit coupling", "program": "dft", "known_error": "We have no test on magnets, and in our tests on 54 other crystals with direct gaps over 1.2 eV, it missed the refractive index measured below the gap by 3% on average."}, "notes": ["Spin–orbit coupling, which is left out, splits a partly filled f shell, and may change the gap and this spectrum markedly.", "The onsets share the error of HSE06's gap. We have no test on such magnets, and in our tests on four magnetic dioxides of actinides HSE06 missed the measured gap by 0.3 eV on average.", "Coordinates of k are in the reciprocal axes of the conventional cell.", "The remaining notes are on the crystal's structure and ground state.", "Few compounds of Pa have been made, so a missing competing phase is likelier than usual.", "A partly filled 5f shell has several states in r²SCAN, and a calculation can end in one that is up to 0.1 eV per atom above the lowest, with another gap and another ranking of the magnetic orders.", "r²SCAN puts the filled 5f levels of protactinium too high and the empty ones too low, so the real gap may be much wider than r²SCAN's, as it was by 1.5 to 2 eV in our tests of three dioxides.", "With spin–orbit coupling a gap in r²SCAN+rVV10 is usually too narrow, so it needn't be nearer the real one than the gap without.", "r²SCAN+rVV10 can choose the wrong magnetic order, or give one to a crystal that really has none."], "caution": "Some of these results are doubtful; see the notes after them.", "values": {"refractive_index_at_long_wavelengths": 1.73, "electronic_permittivity": 2.98, "refractive_index_at_589_nm": 1.75, "birefringence_at_long_wavelengths": 0.0, "birefringence_at_589_nm": 0.001, "abbe_number": 40, "onset_of_direct_absorption_at_1_per_μm_eV": 4.68, "onset_above_band_gap_eV": 1.28, "onset_of_direct_absorption_at_10_per_μm_eV": 6.22, "direct_absorption_at_589_nm_per_μm": 0, "efficiency_of_an_ideal_solar_cell_0.5_μm_thick_by_direct_absorption_percent": 0.3}, "structure": {"cell": {"a": 6.762, "c": 13.63}, "sites": [["Li", "2c", "1/3", "2/3", 0.25], ["Tl", "2b", 0, 0, 0], ["Pa", "2d", "2/3", "1/3", 0.25], ["Cl", "12i", 0.0085, 0.3743, 0.1398]], "relaxed_in": "r²SCAN+rVV10", "starting_structure": "a calculated one from the Alexandria database"}, "ground_state": {"method": "r²SCAN+rVV10", "program": "dft", "energy_above_hull_meV_per_atom": 23, "magnetic_order": "ferromagnetic", "kind_of_order_is_decided_in_this_method": false}, "notes_on_the_results": {"notes": ["Every transition is moved up by 2.09 eV, which makes the least direct gap 3.41 eV, as in HSE06. That is also its band gap, to within 0.02 eV.", "The transition across r²SCAN+rVV10's least direct gap, at a point near k = (0.33, 0.28, 0.33), is forbidden or nearly so: its Kane energy 2|p|²/m is under 0.01 eV. No transition at that point up to 3.0 eV higher has a mean Kane energy of 1 eV.", "Direct absorption that is under 1 per μm, but can still matter in a thick piece, begins at the least direct gap of 3.41 eV.", "The polarisations' onsets lie close together: their spread, from where one reaches 1 per μm to where all do, is 0.03 eV.", "Up to 10 eV, the mean ε₂, smoothed by 0.1 eV, has peaks of 0.31 at 5.0 eV, 0.71 at 6.3 eV, 3.0 at 7.5 eV and 6.2 at 8.6 eV.", "The shift exceeds the gap that it corrects, so the strength of the absorption near the edge is uncertain. Where that absorption is strong, the index is uncertain too, even at long wavelengths. In a magnet one shift for all transitions is crude, and those within an ion's own shell, which colour many such crystals, are missing. With Tl and Pa, spin–orbit coupling could lower the edge by anything from almost nothing to about 1.2 eV, and no value from this spectrum is corrected for that. If p, d or f levels of Tl and Pa form a band edge, spin–orbit coupling mixes them, which can brighten a weak or forbidden transition, though not one that parity forbids. r²SCAN+rVV10 misplaces the f levels of Pa, so the transitions from or to them are unreliable.", "The remaining notes are on the crystal's structure and ground state.", "The ground state's moments on protactinium are the spins alone, without the orbital moments that spin–orbit coupling brings. The real moments on protactinium, and their order, may be quite different, or they may vanish.", "The magnetic order is undecided, since the lowest states are too close to rank with confidence."]}, "run_times": {"this_property": ["HSE06 single point with band energies (18 atoms, 18 k-points, bands at 4 k-points, spin-polarised): 8.7 min on 16 vCPUs (Intel Xeon).", "HSE06 single point with band energies (18 atoms, 18 k-points, bands at 4 k-points, spin-polarised): 1.7 min on 32 vCPUs (AMD EPYC).", "PBEsol+U single point, 2 runs (18 atoms, 12 k-points, spin-polarised): 7 s each on 4 vCPUs (AMD EPYC).", "PBEsol+U search for the lowest filling of the orbitals (18 atoms, 12 k-points, spin-polarised, light settings): 5 s on 4 vCPUs (AMD EPYC).", "r²SCAN+rVV10 single point with independent-particle optics, 2 runs (18 atoms, 75 k-points, spin-polarised): 50 s (1 k-point for the optics, 53 empty bands) and 7.6 min (119 empty bands, k·p interpolation between the k-points) on 16 vCPUs (Intel Xeon).", "Together these used 5.5 vCPU-hours."]}}